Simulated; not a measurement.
{"formula": "NbVAl", "space_group": "Pnma", "property": "orbital make-up of the electronic states", "method": {"name": "r²SCAN, with Löwdin's projections of the states", "program": "our DFT code", "known_error": "In our tests on 61 crystals, our DFT code and VASP agreed within 0.05 eV on a centre and 1 point on a share nine times in ten, but another choice of orbitals often changes a share by 10 to 60% of itself, and typically moves a centre by 0.1 eV, or by 0.3 for an early metal's d and 0.7 for a metal's p."}, "notes": ["Our DFT code projects the states on free atoms' orbitals, made orthogonal by Löwdin's method, and our own script averages over energy, so counts and shares are approximate.", "A shell's centre is the mean energy of the middle 80% of its filled states, over all its element's atoms, and its marks are the means around their 10% and 90% points. Its count includes its share of the bonds, so a formally empty shell has one too.", "Energies are from the Fermi level, and states are counted down to −17 eV. A shell may have gaps between its marks, so its centre is a mean and needn't be a level. Weight in a distant band can pull a mark far out, and the centre too.", "Densities of states are of both spins, and are converged to about 5%, except beside narrow peaks and in dips. Those at the Fermi level are averaged over about 0.1 eV, so beside a steep edge they take in its tail.", "The rest of the states lies in shells that aren't named, such as most elements' outer s, or in no orbital, as between the atoms. Most metals' empty p shells aren't projected on, so their neighbours' counts and shares take in part of that weight.", "The remaining notes are on the crystal's structure and ground state.", "A non-collinear magnetic order, of which none was calculated, may be lower.", "r²SCAN can give a metal moments that are too large, or that the real one lacks, and can choose the wrong order."], "structure": {"cell": {"a": 5.459, "b": 4.469, "c": 7.839}, "sites": [["Nb", "4c", 0.0096, 0.25, 0.2397], ["V", "4c", 0.2065, 0.25, 0.9134], ["Al", "4c", 0.2125, 0.25, 0.5794]], "relaxed_in": "r²SCAN", "starting_structure": "a calculated one from the Open Quantum Materials Database"}, "values": {"filled_shells": {"Nb 4d": {"electrons_per_atom": 4.4, "centre_eV": -2.22, "lower_mark_eV": -4.6, "upper_mark_eV": -0.7}, "V 3d": {"electrons_per_atom": 3.9, "centre_eV": -1.77, "lower_mark_eV": -3.7, "upper_mark_eV": -0.5}, "Al 3p": {"electrons_per_atom": 2.4, "centre_eV": -2.8, "lower_mark_eV": -5.3, "upper_mark_eV": -1.0}}, "states_at_the_fermi_level_per_eV_per_atom": 0.82, "mean_states_per_eV_per_atom_in_ranges_from_the_fermi_level": {"−1.5 to 0 eV": 0.81, "−0.3 to 0 eV": 0.62, "0 to 0.3 eV": 0.74, "0 to 1.5 eV": 0.95}, "shares_at_the_fermi_level_percent": {"V 3d": 49, "Nb 4d": 34, "Al 3p": 9, "the rest": 7}, "states_at_the_fermi_level_per_eV_per_atom_of_its_element": {"Nb 4d": 0.85, "V 3d": 1.22, "Al 3p": 0.22}}, "ground_state": {"method": "r²SCAN", "program": "our DFT code", "energy_above_hull_meV_per_atom": 146, "magnetic_order": "antiferromagnetic"}, "notes_on_the_results": {"notes": ["Within 1.5 eV of the Fermi level the density of states, per eV and atom and averaged over about 0.1 eV, is highest (1.64) at −1.25 eV. It stays above half of that from −2.43 to −0.98 eV, which reaches beyond those 1.5 eV. Within 1.5 eV of the Fermi level it is lowest (0.43) at −0.70 eV.", "The remaining notes are on the crystal's structure and ground state.", "Against the structure on which the magnetic orders were first compared, the lowest one's relaxation shifts atoms by up to 0.08 Å."]}, "run_times": {"this_property": ["Our DFT code, r²SCAN single point with density of states (12 atoms, 280 k-points, 1,620-point k-mesh for the density of states, spin-polarised): 3.1 min on 16 vCPUs (Intel Xeon)."]}}